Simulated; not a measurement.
{"film": "organosilicate glass (SiCOH) with CH₂ as a quarter of its bridges", "gas": "NH₃", "method": "Plane-wave PAW DFT in VASP 6.6.1, at Γ, in fixed periodic cells with one neutral molecule or atom of the gas. The learned potential PET-MAD-S 1.6, with D3, proposed the sites and paths, and chose the optimiser's steps. Any structure here was then relaxed on r²SCAN+rVV10's own forces, with a cutoff of 400 eV and VASP's standard PAW datasets for most non-metals. Those settings also gave the vibrations, and leave multiple bonds such as N₂'s about 1% too long. Energies are single points at those structures, with more accurate datasets and a cutoff of 600 eV, in r²SCAN+rVV10, rev-vdW-DF2, PBE0-D3(BJ) and r²SCAN. The last lacks long-range dispersion, and any of them may prefer another site or path than the first's. Spin is assumed to be absent. Energies have no zero-point or thermal term, unless they say so.", "cells": "The film is modelled by 5 periodic cells, with no surface, which were chosen from 12 for a low energy and a wide gap. Each was built from chosen groups, with no dangling bond, by Wooten, Winer and Weaire's bond switching on our own rough springs, at a chosen 1.75 g/cm³, so its chemistry is assumed, and a deposited film has more defects. The learned potential PET-MAD-S 1.6 then relaxed each, with or without a brief anneal, and kept whichever of 50 or more local disturbances lowered it, and r²SCAN+rVV10 relaxed it to zero stress. This case tried 5 of them, with their atoms relaxed again in VASP.", "check_against_measurements": "This case has no verdict of its own. r²SCAN+rVV10's medians, with zero-point energy, were compared with measurements by marks that were set beforehand. Plain, melt-quenched amorphous SiO₂ passes, against silica glass. For He, Ne, H₂, O₂, Ar and N₂ the barriers to diffusion are off by 0.11 eV (14%) on average, and the permeabilities, at 200 to 1,000 °C, by a factor of 5. With Kr too, the permeabilities' activation energies are off by 0.16 eV (19%). Ar's barriers are too high, and O₂'s and N₂'s too low. SiO₂ of ordinary density that was built by bond switching is too open: its permeabilities are about 30 times too high, and their activation energies just miss their mark of 25%. A looser set of four barriers to diffusion, whose real films may differ from these cells, is off by 44%, and misses its mark of 35%. He's in amorphous ZrSiO₄ is within 1%, and water's is too low by under 10% in SiO₂ and by about a quarter in porous SiCOH, but H₂'s in hydrogenated carbon is six times too high. Against membranes that probably have pores or defects, with no mark, the activation energies of He and H₂ in SiC:H are six to eight times too high, and in the most methylated SiCOH, He's is about 20% too high and CO₂'s a third of the measured one. So a deposited film may pass a gas far more easily than these cells do.", "known_errors": "These are of the barrier to permeation in r²SCAN+rVV10, with percentages of the values' mean size. A case's cells scatter by 0.42 eV (37%) on average, as a standard deviation, so a median of five is itself rough. In cells of 22 films, nearly all of light elements, eight k-points or single points in a second code (our DFT code) each moved it by under 0.01 eV (under 1%) on average. Relaxing at the final settings moved it by 0.02 eV (1%), mostly through one cell that fell by a fifth. In the learned potential, eight copies of the cell with one molecule lowered it by 0.04 eV (3%) on average, and by up to 0.12 eV, in the 20 that converged. A harder search from another seed gave the same value, to 0.03 eV, in 24 of 28 cells, a lower one in two, a higher one in one, and no path in one. ", "film_alone": {"atoms_in_a_cell": {"Si": 32, "C": 16, "O": 48, "H": 32}, "density_g_per_cm3": 1.84, "median_gap_at_Γ_eV": {"r²SCAN+rVV10": 5.43, "rev-vdW-DF2": 4.61, "PBE0-D3(BJ)": 7.08, "r²SCAN": 5.59}}, "definitions": "A cell's path is the lowest that was found on which the gas can go on without end, in any one direction, through the periodic film. A window is a narrow place between two voids, and a top is a maximum of the energy along a path. The barrier to permeation is the highest top's energy minus the free gas's, and is negative where the whole path lies below that. The barrier to diffusion is that top's energy minus the cell's lowest site's, for a gas that has come to equilibrium among the sites. The gas has to stay whole, with no new covalent bond, though it may bind to a metal's ion, and H₂O, NH₃, HF and H₂ to any cation. Nothing here includes pinholes, cracks, grain boundaries, pores wider than a cell or transport after a reaction, any of which can carry far more in a real film. The potential searched the windows, dropping any hop in which the gas reacts, and it alone shows that a path joins up. DFT converged those of its tops that could be the highest, and their rivals, and then relaxed to both sides of the highest. A ring is a loop of the film's bonds at that top. The gas is followed in straight lines from the top to the minima on both sides, and may cross the smallest ring well before or after the top, which counts only if that ring is still whole. A larger ring is also named if one was found around the gas at the top. A top's lowest vibration is taken for the one along the path, and is left out. The gas's vibrations are harmonic, with the film held. One whose force constant is negative or under 0.05 eV/Å² is listed as soft, and is raised to that wherever it's used. The film's strain energy is that of its atoms as they stand, with the gas taken away, minus the relaxed film's. Two of the film's atoms count as bonded up to 0.33 Å beyond their covalent radii's sum, but not a metal to a metal, Si or Ge, nor two cations that only share an edge. A bond is listed as broken or made only if their distance also changes by more than 0.5 Å.", "cells_with_a_value": 5, "doubts": ["Some of these results are doubtful; see the notes after them."], "median_barrier_to_permeation_eV": {"r²SCAN+rVV10": 0.27, "rev-vdW-DF2": 0.45, "PBE0-D3(BJ)": 0.29, "r²SCAN": 0.51}, "methods_with_dispersion_agree_on_that": {"on_the_sign": true, "spread_eV": 0.18, "as_a_percent_of_r²SCAN+rVV10's": 67}, "median_barrier_to_diffusion_eV": {"r²SCAN+rVV10": 0.75, "rev-vdW-DF2": 0.91, "PBE0-D3(BJ)": 0.78, "r²SCAN": 0.8}, "r²SCAN+rVV10's_medians_with_the_gas's_zero-point_energy_eV": {"permeation": 0.36, "diffusion": 0.79}, "rough_permeability": {"about": "By transition-state theory at each cell's highest top alone: (kT/h) × (q_top/q_gas) × exp(−E/kT) × L²/(3V) ÷ RT. E is the barrier to permeation with no zero-point energy, L the path's repeat and V the cell's volume. q_top is the partition function of the gas's vibrations there, less the lowest, and q_gas the free ideal gas's in a unit volume, both from the bottoms of their wells. Every method takes r²SCAN+rVV10's vibrations. For a dilute gas, the flux through a film is this times the difference in pressure, divided by the thickness. It leaves out other paths and tops, tunnelling, the film's own motion and any change in the film on heating. It's therefore uncertain by a power of ten at best, and by many where the barrier is high, the film is cold or the cells differ. At 25 °C the median cell's lowest site would be half full at about 1e4 Pa, above which the gas isn't dilute and this may not hold.", "median_log10_of_mol_per_m_s_Pa": {"25 °C": {"r²SCAN+rVV10": -20.9, "rev-vdW-DF2": -23.9, "PBE0-D3(BJ)": -21.2, "r²SCAN": -24.9}, "200 °C": {"r²SCAN+rVV10": -18.7, "rev-vdW-DF2": -20.6, "PBE0-D3(BJ)": -18.8, "r²SCAN": -21.2}, "400 °C": {"r²SCAN+rVV10": -17.4, "rev-vdW-DF2": -18.8, "PBE0-D3(BJ)": -17.5, "r²SCAN": -19.2}}, "r²SCAN+rVV10's_in_each_cell": {"25 °C": [-28.5, -20.9, -16.4, -18.5, -29.0], "200 °C": [-23.9, -18.7, -15.8, -17.3, -23.8], "400 °C": [-21.5, -17.4, -15.4, -16.5, -21.2]}}, "by_cell": {"cell 1": {"search": "The potential tried 73 windows and relaxed 85 hops among 68 sites, in 50,592 force calls. The path repeats after 12.0 Å. DFT was run at 2 of its 8 tops, and at 5 of rival paths. It found a dip beside the highest, and so searched on beyond that.", "highest_top": {"energy_above_the_free_gas_eV": {"r²SCAN+rVV10": 0.63, "rev-vdW-DF2": 0.71, "PBE0-D3(BJ)": 0.59, "r²SCAN": 0.83}, "r²SCAN+rVV10": {"it_is": "the highest of a few structures that were relaxed across the path, as no saddle converged near the proposed one", "zero-point_energy_above_the_free_gas's_eV": 0.14, "gas's_wavenumbers_per_cm": [240, 270, 360, 720, 740, 1240, 1610, 1630, 3400, 3510, 3550], "gas's_bonds_Å": [1.019, 1.02, 1.023], "nearest_contacts_Å": "H···H 1.93, H···H 2.00, H···H 2.06, N···Si 2.10, H···H 2.21, H···O 2.36", "gas's_Bader_charge": 0.05, "from_its_centre_to_the_untouched_film's_nearest_atom_Å": 1.92, "film's_largest_move_Å": "H 1.57", "film's_strain_energy_eV": 1.43, "film's_bonds_changed": "none", "gas's_atoms_from_its_centre_Å": "N 0.03 0.02 -0.05; H -0.87 -0.38 -0.32; H 0.58 -0.68 0.44; H -0.17 0.78 0.60", "film's_atoms_within_4_Å_of_that_centre": "Si 1.04 1.02 -1.60; H -0.96 -0.50 1.91; O -0.51 1.46 -1.89; H -0.76 -1.23 -2.05; O 1.91 1.62 -0.32; O 1.64 -0.45 -2.02; H 2.58 -1.16 0.37; C -1.69 -1.16 2.38; H 1.29 -2.02 2.05; O -3.15 -0.97 -0.16; C -0.92 -1.38 -3.12; H 0.93 3.06 1.61; Si 3.44 1.10 -0.06; C 3.58 -0.72 0.31; H -0.65 -0.44 -3.62; Si -1.38 2.82 -2.04; Si -3.27 -1.22 1.44; O 1.67 1.94 -2.88; H -1.96 -0.63 3.31; O -0.94 3.78 -0.80"}}, "barrier_to_diffusion_eV": {"r²SCAN+rVV10": 1.14, "rev-vdW-DF2": 1.21, "PBE0-D3(BJ)": 1.09, "r²SCAN": 1.14}, "the_step_across_that_top_in_r²SCAN+rVV10": {"gas's_move_Å": 2.3, "film's_largest_move_Å": 1.7, "smallest_ring_found_that_the_gas_passes_through": "Si₉C₃O₆", "top_above_the_minima_on_its_two_sides,_at_the_relaxations'_settings_eV": [0.66, 0.09]}}, "cell 2": {"search": "The potential tried 72 windows and relaxed 47 hops among 58 sites, in 34,259 force calls. The path repeats after 16.3 Å. DFT was run at 1 of its 5 tops, and at 2 of rival paths.", "highest_top": {"energy_above_the_free_gas_eV": {"r²SCAN+rVV10": 0.27, "rev-vdW-DF2": 0.45, "PBE0-D3(BJ)": 0.29, "r²SCAN": 0.51}, "r²SCAN+rVV10": {"it_is": "a converged saddle", "zero-point_energy_above_the_free_gas's_eV": 0.09, "gas's_wavenumbers_per_cm": [140, 220, 270, 320, 390, 1110, 1650, 1650, 3470, 3590, 3590], "gas's_bonds_Å": [1.016, 1.017, 1.017], "nearest_contacts_Å": "H···O 1.94, H···H 2.06, H···O 2.18, H···O 2.40, H···H 2.61, N···H 2.68", "gas's_Bader_charge": 0.02, "from_its_centre_to_the_untouched_film's_nearest_atom_Å": 2.07, "film's_largest_move_Å": "H 0.94", "film's_strain_energy_eV": 0.49, "film's_bonds_changed": "none", "gas's_atoms_from_its_centre_Å": "N 0.06 -0.03 0.00; H -0.70 -0.52 0.47; H 0.09 0.89 0.42; H -0.23 0.09 -0.96", "film's_atoms_within_4_Å_of_that_centre": "H 1.79 1.84 -0.24; O 1.30 0.47 2.19; H 2.19 -1.57 -0.52; Si 1.93 -0.99 1.79; O -2.59 -0.86 -0.98; O -1.03 0.43 -2.70; C 2.86 -1.11 0.21; O 0.86 -2.20 1.97; O -1.32 -3.08 -0.27; C 2.71 1.89 -0.82; Si -2.33 -0.55 -2.56; H -2.61 2.09 1.22; H -2.68 -1.36 1.96; Si -2.79 -2.32 -0.27; O 1.35 1.38 -3.26; Si 3.74 0.34 -0.57; Si 0.79 0.91 3.66"}}, "barrier_to_diffusion_eV": {"r²SCAN+rVV10": 0.75, "rev-vdW-DF2": 0.91, "PBE0-D3(BJ)": 0.78, "r²SCAN": 0.8}, "the_step_across_that_top_in_r²SCAN+rVV10": {"gas's_move_Å": 3.7, "film's_largest_move_Å": 1.5, "smallest_ring_found_that_the_gas_passes_through": "Si₁₀C₃O₇", "top_above_the_minima_on_its_two_sides,_at_the_relaxations'_settings_eV": [0.61, 0.32]}}, "cell 3": {"search": "The potential tried 71 windows and relaxed 28 hops among 65 sites, in 24,072 force calls. The path repeats after 12.0 Å. DFT was run at 1 of its 5 tops, and at 0 of rival paths.", "highest_top": {"energy_above_the_free_gas_eV": {"r²SCAN+rVV10": 0.02, "rev-vdW-DF2": 0.12, "PBE0-D3(BJ)": 0.05, "r²SCAN": 0.24}, "r²SCAN+rVV10": {"it_is": "a converged saddle", "zero-point_energy_above_the_free_gas's_eV": 0.08, "gas's_wavenumbers_per_cm": [120, 140, 210, 300, 370, 1130, 1640, 1660, 3450, 3540, 3620], "gas's_bonds_Å": [1.012, 1.02, 1.022], "nearest_contacts_Å": "H···O 2.08, N···H 2.10, H···H 2.34, H···O 2.35, H···H 2.58, H···O 2.60", "gas's_Bader_charge": 0.01, "from_its_centre_to_the_untouched_film's_nearest_atom_Å": 1.67, "film's_largest_move_Å": "H 0.55", "film's_strain_energy_eV": 0.16, "film's_bonds_changed": "none", "gas's_atoms_from_its_centre_Å": "N 0.04 -0.03 0.05; H 0.29 -0.37 -0.88; H -0.97 -0.15 0.13; H 0.19 0.98 0.02", "film's_atoms_within_4_Å_of_that_centre": "H 1.83 0.18 1.11; H -0.70 -2.28 1.06; O -2.58 -1.08 -0.78; O -2.39 1.59 -0.55; C 2.87 0.38 0.83; H 2.08 -2.39 -0.78; O 2.61 0.43 -2.01; Si -3.03 0.36 -1.40; Si 3.02 1.40 -0.71; C -1.17 -3.16 0.59; O 2.03 2.70 -0.67; Si -2.03 -2.62 -0.96; O -0.46 3.36 -0.78; H -3.12 -0.80 1.41; O -1.08 -2.67 -2.28; Si -2.03 3.18 -0.55; H -0.33 -3.79 0.27; H 3.37 0.91 1.65; C 3.13 -2.11 -0.96; O -2.56 0.45 -2.94; Si 3.77 -1.19 0.49"}}, "barrier_to_diffusion_eV": {"r²SCAN+rVV10": 0.46, "rev-vdW-DF2": 0.53, "PBE0-D3(BJ)": 0.48, "r²SCAN": 0.48}, "the_step_across_that_top_in_r²SCAN+rVV10": {"gas's_move_Å": 3.9, "film's_largest_move_Å": 0.3, "smallest_ring_found_that_the_gas_passes_through": "Si₉C₂O₇", "top_above_the_minima_on_its_two_sides,_at_the_relaxations'_settings_eV": [0.42, 0.19]}}, "cell 4": {"search": "The potential tried 71 windows and relaxed 69 hops among 82 sites, in 46,061 force calls. The path repeats after 11.8 Å. DFT was run at 2 of its 5 tops, and at 2 of rival paths.", "highest_top": {"energy_above_the_free_gas_eV": {"r²SCAN+rVV10": 0.12, "rev-vdW-DF2": 0.21, "PBE0-D3(BJ)": 0.16, "r²SCAN": 0.35}, "r²SCAN+rVV10": {"it_is": "a converged saddle", "zero-point_energy_above_the_free_gas's_eV": 0.08, "gas's_wavenumbers_per_cm": [160, 200, 260, 350, 370, 1010, 1620, 1650, 3470, 3590, 3650], "gas's_bonds_Å": [1.011, 1.016, 1.019], "nearest_contacts_Å": "H···H 1.88, H···H 2.06, H···O 2.22, H···C 2.34, H···H 2.46, H···O 2.46", "gas's_Bader_charge": 0.0, "from_its_centre_to_the_untouched_film's_nearest_atom_Å": 2.3, "film's_largest_move_Å": "O 0.47", "film's_strain_energy_eV": 0.26, "film's_bonds_changed": "none", "gas's_atoms_from_its_centre_Å": "N -0.02 0.06 0.00; H -0.18 -0.33 0.91; H -0.50 -0.51 -0.70; H 0.98 -0.01 -0.16", "film's_atoms_within_4_Å_of_that_centre": "H -2.21 -0.71 0.97; H -1.02 -1.95 1.38; O 1.61 1.53 -1.63; H -0.31 2.57 1.01; O 1.63 0.63 2.27; C -2.03 -1.58 1.62; O 0.10 -0.14 -3.16; C 0.69 2.98 0.80; Si 0.96 2.89 -1.02; O -2.34 1.21 -1.88; H 2.58 -1.35 -1.46; Si 1.58 0.44 -2.84; Si 2.01 2.17 1.80; O -0.52 -0.19 3.56; O -0.46 3.10 -1.77; Si 1.09 -0.04 3.65; C 2.83 -0.85 -2.40; Si -2.01 2.79 -1.69; O -1.93 -1.81 -2.84; O 3.25 2.06 0.77; Si -1.95 -0.92 3.34"}}, "barrier_to_diffusion_eV": {"r²SCAN+rVV10": 0.61, "rev-vdW-DF2": 0.66, "PBE0-D3(BJ)": 0.62, "r²SCAN": 0.62}, "the_step_across_that_top_in_r²SCAN+rVV10": {"gas's_move_Å": 3.8, "film's_largest_move_Å": 0.9, "smallest_ring_found_that_the_gas_passes_through": "Si₈C₃O₅", "top_above_the_minima_on_its_two_sides,_at_the_relaxations'_settings_eV": [0.47, 0.09]}}, "cell 5": {"search": "The potential tried 72 windows and relaxed 74 hops among 81 sites, in 44,816 force calls. The path repeats after 12.0 Å. DFT was run at 2 of its 5 tops, and at 0 of rival paths.", "highest_top": {"energy_above_the_free_gas_eV": {"r²SCAN+rVV10": 0.73, "rev-vdW-DF2": 0.77, "PBE0-D3(BJ)": 0.79, "r²SCAN": 0.97}, "r²SCAN+rVV10": {"it_is": "the highest of a few structures that were relaxed across the path, as no saddle converged near the proposed one", "zero-point_energy_above_the_free_gas's_eV": 0.09, "gas's_wavenumbers_per_cm": [150, 200, 260, 330, 470, 1120, 1650, 1660, 3450, 3570, 3570], "gas's_bonds_Å": [1.017, 1.018, 1.019], "nearest_contacts_Å": "H···H 1.97, H···H 2.00, H···H 2.02, H···H 2.14, H···O 2.31, H···H 2.41", "gas's_Bader_charge": 0.02, "from_its_centre_to_the_untouched_film's_nearest_atom_Å": 0.84, "film's_largest_move_Å": "H 2.01", "film's_strain_energy_eV": 0.74, "film's_bonds_changed": "none", "gas's_atoms_from_its_centre_Å": "N 0.04 0.04 -0.04; H -0.47 -0.72 -0.50; H 0.61 -0.40 0.67; H -0.68 0.57 0.45", "film's_atoms_within_4_Å_of_that_centre": "H 1.72 1.20 1.10; H -0.11 0.82 2.36; H -0.62 -0.29 -2.42; H -0.16 -2.47 0.69; C -0.74 0.77 -2.64; O 2.17 1.12 -1.73; O -2.58 1.62 -0.36; C -1.11 -2.59 1.23; C -1.00 0.44 2.88; Si 0.83 1.75 -2.41; H -1.86 1.02 2.50; Si -1.19 -1.42 2.72; C 2.79 1.43 1.10; Si -2.35 1.36 -1.99; O -2.78 -1.89 -1.00; O 0.51 3.13 -1.59; Si 3.32 1.60 -0.68; H -0.95 0.81 -3.72; Si -2.51 -3.03 0.14; O 0.18 -1.90 3.49"}}, "barrier_to_diffusion_eV": {"r²SCAN+rVV10": 1.25, "rev-vdW-DF2": 1.25, "PBE0-D3(BJ)": 1.29, "r²SCAN": 1.27}}}, "notes_on_the_results": {"doubts": ["The search in cell 1 stopped at its limit, so a lower path is more likely to have been missed there.", "The relaxations from the two sides of cell 5's highest top ended in about the same place, so DFT hasn't shown what it joins.", "The search in cell 5 stopped at its limit, so a lower path is more likely to have been missed there."]}, "run_times": ["r²SCAN+rVV10 relaxation and vibrations of the free gas, in VASP (4 atoms): 650 s on 16 vCPUs (Intel Xeon).", "single points in r²SCAN+rVV10, then rev-vdW-DF2, then r²SCAN, then PBE0-D3(BJ), in VASP, 16 runs (4 to 132 atoms): 165 to 1,958 s each on 16 vCPUs (AMD EPYC, Intel Xeon).", "r²SCAN+rVV10 relaxation of the film alone, in VASP, 9 runs (128 atoms): 177 to 841 s each on 16 vCPUs (AMD EPYC, Intel Xeon).", "the search for sites and paths with the learned potential PET-MAD-S 1.6, 5 runs (132 atoms): 4,721 to 10,541 s each on 16 vCPUs (AMD EPYC).", "r²SCAN+rVV10 relaxation of the gas at a site, in VASP, 20 runs (132 atoms): 180 to 414 s each on 16 vCPUs (AMD EPYC, Intel Xeon).", "r²SCAN+rVV10 search for the saddle at a top, in VASP, 18 runs (132 atoms): 368 to 2,958 s each on 16 vCPUs (AMD EPYC, Intel Xeon).", "r²SCAN+rVV10 relaxations from both sides of the highest top, in VASP, 6 runs (132 atoms): 870 to 1,752 s each on 16 vCPUs (AMD EPYC, Intel Xeon).", "single points in r²SCAN+rVV10, in VASP, 10 runs (128 atoms): 245 to 482 s each on 16 vCPUs (AMD EPYC, Intel Xeon).", "r²SCAN+rVV10 vibrations of the gas in the held film, in VASP, 10 runs (132 atoms): 1,073 to 1,710 s each on 16 vCPUs (AMD EPYC, Intel Xeon)."]}